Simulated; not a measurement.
{"formula": "AgCrO2", "space_group": "P2/c", "property": "magnetic ordering temperature, exchange couplings and magnons", "method": {"name": "r²SCAN+U (U = 1 eV on Cr) fit to collinear orders' energies, with a classical Monte Carlo", "program": "The DFT code and UppASD 6.0.2", "known_error": "On oxides and fluorides with a U it was mostly too low, and came within a quarter of the measured ordering temperature for 7 of 9 in our first test but only 1 of 11 in a second, where it gave 0.1 to 2 times the measured one, and it was far too high for a ferromagnetic iodide."}, "notes": ["These values belong to the calculated collinear order, which may well not be the real one, and another order would have others.", "The couplings are from the energies of collinear orders, with the relaxed crystal held. 23 runs were made, in cells of up to 32 atoms. The k-meshes have 24 to 48 points.", "The Curie–Weiss temperature is much rougher than an ordering temperature, and can have the wrong sign where couplings compete.", "With the same couplings, quantum spins S would have mean-field and Curie–Weiss temperatures (S + 1)/S times as large as these classical ones.", "With a U the couplings and magnons may still be too strong. Classical spins order too low, which can hide that in the temperature.", "The remaining notes are on the crystal's structure and ground state.", "In our tests on oxides, the gap in r²SCAN with a U missed measured ones by 0.5 eV on average, and was about as often too wide as too narrow.", "r²SCAN+U can choose the wrong magnetic order, or give one to a crystal that really has none."], "caution": "Some of these results are doubtful; see the notes after them.", "values": {"neel_temperature_K": null}, "structure": {"cell": {"a": 6.445, "b": 2.977, "c": 5.181, "beta": 105.71}, "sites": [["Ag", "2e", 0, 0.2476, 0.25], ["Cr", "2f", 0.5, 0.7461, 0.25], ["O", "4g", 0.338, 0.2463, 0.363]], "relaxed_in": "r²SCAN+U (U = 1 eV on Cr)", "starting_structure": "a calculated one from the Materials Project"}, "measured": ["The measured magnetic order is antiferromagnetic, in a slightly modulated 120° pattern, by neutron diffraction, on a powder, at low temperature (quoted by Seki et al., arXiv:0801.3757, 2008).", "The measured Néel temperature is about 21 K, from the magnetic susceptibility, on a polycrystal (Seki et al., arXiv:0801.3757, 2008).", "The measured Weiss temperature is −160 K (quoted by Baenitz et al., arXiv:2109.02582, 2021).", "A real order can be non-collinear, or repeat over a longer distance than any of the few arrangements that are calculated.", "A measured Weiss temperature is the intercept of a fit, and depends on the range that is fitted and on the crystal field as well as on the exchange."], "ground_state": {"method": "r²SCAN+U", "program": "dft", "energy_above_hull_meV_per_atom": 0, "magnetic_order": "antiferromagnetic"}, "notes_on_the_results": {"notes": ["The fit is too poor for any of the figures below to be given as a value. Such a misfit comes from couplings of more than two spins, from orbitals that are filled differently in different orders, or from longer couplings than could be fitted.", "They are fitted to E = −Σ J e·e over pairs of unit vectors, so a positive J favours parallel spins. There are 8 couplings, out to 6.4 Å, which take in those of longer bonds. Of the couplings, 4 are too small to tell from none, and taken as none. The fit has no separate term for 3 bonds within that reach, the shortest at 5.98 Å, so their couplings are either missing or taken in by others. The fit misses the energies by 1.0 meV per spin, where those energies span 7.8 meV per spin. The spins are Cr 3.0 μB, by the orders' net moments.", "The chief couplings in meV, each with the first atom's number of such neighbours and how their spins lie: Cr–Cr −1.44 (2 at 2.98 Å, opposed), −1.37 (2 at 2.98 Å, opposed), +1.17 (2 at 3.00 Å, parallel), −0.74 (2 at 6.43 Å, parallel).", "All of one atom's couplings add up to: Cr +6.49 meV. In such a sum each counts as positive where it favours this order. In the model, parallel spins lie 5.6 meV per spin above this order, with the structure held.", "Cooled in UppASD, the model ends in another collinear order, 1.5 meV per spin below this order. That gain is 31.3% of the cooled state's energy. In that state the Cr–Cr pairs at 6.43 Å that are parallel in this order have a mean cosine of −1.00. The gain is under twice what the fit misses its own energies by, so it doesn't show which state is really lower.", "In a classical Monte Carlo (UppASD) the cooled state orders at 27 K, against 37 K in mean field. That state isn't the collinear order that was calculated. The Curie–Weiss temperature is −18 K for these classical spins.", "The remaining notes are on the crystal's structure and ground state.", "The crystal's structure is within 0.1 Å of space group R-3m.", "The crystal's relaxation began in space group R3m with 4 atoms in the primitive cell, and didn't keep that symmetry."]}, "run_times": {"this_property": ["r²SCAN+U single point, 4 runs (16 atoms, 48 k-points, spin-polarised): 22 to 30 s each on 4 vCPUs (Intel Xeon), summing to 1.8 min.", "r²SCAN+U single point, 19 runs (32 atoms, spin-polarised): from 10 s (24 k-points) to 34 s (30 k-points) on 16 vCPUs (Intel Xeon), summing to 6.1 min.", "UppASD, classical Heisenberg Monte Carlo temperature scan with the model's ground state (4 spins and 16 couplings per cell, supercells of some thousands of spins): 18 s on 16 vCPUs (Intel Xeon).", "Together these used 1.8 vCPU-hours."]}}